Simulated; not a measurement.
{"material": "amorphous Ge₁₆Se₅₇S₂₇", "nominal_atomic_percent": {"Ge": 16.0, "S": 27.0, "Se": 57.0}, "how_its_cells_were_made": "A learned potential (a NEP) cooled 6 melts of about 100 atoms (starting temperature 1200 K) at 0.7 K/ps, under 0.3 GPa, and another, PET-MAD, annealed them. VASP, in r²SCAN+rVV10 without spin, then relaxed each glass's atoms and volume at 0 K. The melts were cooled under a load, which was chosen to bring six trial glasses near their measured densities. So fast a quench leaves more disorder than a real glass has, and the composition may really crystallise or unmix.", "cell": "Number 5 of 6. One cell's values scatter about the glass's.", "atoms_in_the_cell": {"Ge": 16, "S": 27, "Se": 57}, "structure": {"method": "A learned potential's quench, last relaxed in r²SCAN+rVV10 by our DFT code.", "cubic_cell_side_angstrom": 14.426, "positions_angstrom": {"Ge": [[0.53, 0.4, 11.44], [7.51, 11.48, 14.02], [3.91, 13.85, 11.04], [0.76, 10.02, 4.28], [7.34, 13.45, 11.76], [0.63, 8.53, 10.58], [11.88, 11.44, 5.31], [3.0, 12.88, 4.59], [13.36, 1.63, 8.27], [6.16, 11.47, 5.18], [8.95, 9.3, 4.99], [12.09, 4.87, 6.74], [9.95, 2.62, 7.69], [0.4, 11.35, 12.63], [2.19, 1.16, 6.54], [4.3, 12.82, 7.79]], "S": [[2.74, 4.99, 3.02], [12.74, 2.43, 3.28], [5.89, 0.42, 10.79], [7.77, 6.29, 0.63], [14.17, 6.5, 10.24], [0.19, 8.29, 7.19], [3.74, 12.02, 9.79], [12.08, 13.0, 14.26], [6.32, 11.93, 7.37], [7.2, 4.62, 11.26], [11.17, 5.89, 8.49], [13.86, 3.6, 7.36], [1.98, 0.42, 4.42], [10.31, 0.2, 3.91], [0.46, 0.14, 7.58], [14.35, 12.71, 10.93], [3.05, 8.26, 1.99], [13.8, 9.41, 12.2], [6.01, 4.69, 12.99], [6.05, 2.82, 13.79], [10.8, 9.59, 7.91], [2.7, 11.92, 6.57], [8.21, 11.31, 4.3], [7.81, 1.98, 7.86], [14.09, 11.37, 5.66], [13.08, 6.26, 5.31], [9.51, 10.48, 14.43]], "Se": [[1.85, 8.43, 5.79], [11.3, 0.67, 7.62], [13.95, 4.28, 12.72], [1.16, 8.91, 1.01], [10.6, 4.0, 9.55], [5.19, 3.2, 4.07], [7.56, 0.85, 5.98], [8.73, 9.01, 7.35], [9.05, 1.71, 10.93], [9.69, 3.92, 13.81], [2.31, 3.58, 6.35], [2.74, 10.96, 12.91], [6.23, 7.5, 9.59], [8.15, 7.26, 4.08], [6.77, 11.17, 11.76], [10.27, 3.81, 5.69], [2.23, 11.36, 2.94], [1.77, 3.35, 1.96], [12.94, 4.34, 2.27], [0.38, 9.94, 8.68], [3.37, 13.22, 13.29], [0.77, 0.88, 13.77], [10.64, 11.98, 1.15], [6.1, 5.08, 9.44], [10.95, 1.45, 2.27], [14.0, 11.99, 0.34], [7.63, 13.84, 14.1], [12.22, 13.42, 4.08], [11.75, 5.91, 3.58], [9.32, 7.0, 2.02], [3.95, 2.02, 13.67], [13.97, 8.69, 2.7], [13.44, 2.38, 14.11], [14.21, 6.07, 14.1], [13.24, 1.83, 10.66], [5.88, 10.45, 1.0], [3.69, 6.25, 1.42], [1.57, 5.4, 9.63], [5.78, 7.95, 6.12], [4.88, 9.52, 4.67], [11.88, 6.97, 14.18], [3.46, 1.74, 1.53], [5.46, 8.77, 13.83], [5.26, 13.28, 3.94], [9.37, 13.85, 10.6], [4.51, 8.16, 8.22], [2.49, 1.2, 10.4], [10.55, 2.04, 12.81], [10.94, 11.75, 7.48], [7.42, 2.57, 4.38], [4.6, 4.0, 6.26], [2.95, 8.21, 11.17], [2.84, 5.88, 11.52], [7.53, 7.78, 13.44], [10.71, 5.8, 12.63], [4.36, 0.72, 7.43], [11.18, 9.45, 4.22]]}}, "density": {"method": "The volume that VASP's r²SCAN+rVV10 gave after the learned potential's quench.", "known_error": "It was about 4% under the measured density in 32 chalcogenide glasses and films.", "g_per_cm3": 3.61}, "thermal_conductivity": {"method": "Calculated by the harmonic theory of Allen and Feldman, in r²SCAN+rVV10 without spin, by our plane-wave PAW DFT code. That relaxed the cell's atoms again at its volume, to 0.003 eV/Å, and found its force constants by perturbation theory, at 300 eV and Γ. They were interpolated to 4×4×4 wavevectors, with the long-ranged forces of the Born charges. A mode's diffusivity sums its couplings to the others by the heat flux, and we gave that sum's delta function a Gaussian's standard deviation of 0.45 meV, which is four spacings of the lower half of the modes. The modes have Bose–Einstein statistics, and the structure is frozen at every temperature. Anharmonicity, the long free paths of sound waves, any electrons' heat and a film's interfaces are left out.", "known_error": "It usually reads low, and it failed its check on changes. For about 35 chalcogenide glasses and films at room temperature, it gave a median of about 0.75 of the measured value, and 0.6 to 1.15 for eight in ten. Most bulk selenides read about 0.7, as did Ge₂Sb₂Te₅, the best-measured film, while one laboratory's films and two Te-rich glasses mostly read high. It followed the changes among bulk Ge–Ga–Se glasses, but among like tellurides it did worse than assuming none. Other temperatures are unchecked, and many such glasses soften or crystallise below 600 K.", "at_300_k_w_per_m_k": 0.129, "along_x_y_and_z_at_300_k_w_per_m_k": [0.147, 0.122, 0.117], "by_temperature_w_per_m_k": {"100 K": 0.117, "150 K": 0.123, "200 K": 0.126, "250 K": 0.128, "300 K": 0.129, "400 K": 0.13, "500 K": 0.13, "600 K": 0.13}}, "dielectric_response": {"method": "Perturbation theory in r²SCAN+rVV10 by our DFT code, on one shifted k-point, with the ions' part from the harmonic modes at Γ. One soft mode can dominate that part in a cell.", "known_error": "These weren't checked against measurements, and defect levels in a quenched cell's gap can inflate them. In 99 chalcogenide cells the electronic constant was a median 6% above that of a method in VASP, and the static one 9%.", "electronic_dielectric_constant": 5.86, "static_dielectric_constant": 7.23, "mean_born_charges_e": {"Ge": 2.48, "S": -0.87, "Se": -0.28}}, "run_times": ["r²SCAN+rVV10 relaxation, perturbation theory with a field and Allen–Feldman sums in our DFT code (100 atoms): 1,012 s on 16 vCPUs (AMD EPYC)."]}